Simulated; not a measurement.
{"formula": "LaHfNbIr2", "space_group": "I-4m2", "property": "optical response and colour of a metal", "method": {"name": "r²SCAN", "program": "dft", "known_error": "In our tests on 21 metals, its reflectance near 633 nm missed the measured one by 4 percentage points in the median, but by 19 to 28 in copper, TiN and AuAl₂, and in an earlier test by 38 in VN."}, "notes": ["The spectrum is that of independent particles, without local fields or spin–orbit coupling. The free electrons' damping isn't calculated, but taken as 0.1 eV. The transitions between bands are smeared by 0.1 eV, and their lifetimes, which would smooth peaks and dips, are left out.", "A reflectance is a flat surface's at normal incidence, and the colour is that of its mirror reflection in daylight. They and ε are means over polarisations. The film is free-standing and has that mean ε, and the sunlight is AM1.5G. The sphere is far smaller than the wavelength, and a value for a range is a mean over photon energy. The dip is the lowest clear local minimum from 390 to 750 nm, and its place is only rough.", "r²SCAN misplaces the f levels of La, so the transitions from or to them are unreliable.", "The lowest plasmon is taken as the first energy at which ε₁ rises through zero with an ε₂ under 2, or under 5 if that zero is sharp. The strongest peak of energy loss can lie far higher. Over 8 eV ε₁ often grazes zero, so the plasmon can be many eV wide, and another zero could have counted. Its energy hasn't been tested against measurement."], "structure": {"cell": {"a": 4.504, "c": 10.736}, "sites": [["La", "2a", 0, 0, 0], ["Hf", "2c", 0, 0.5, 0.25], ["Nb", "2d", 0, 0.5, 0.75], ["Ir", "4e", 0, 0, 0.376]], "relaxed_in": "r²SCAN", "starting_structure": "a calculated one from the Alexandria database"}, "values": {"unscreened_plasma_energy_of_free_electrons_eV": 3.93, "least_unscreened_plasma_energy_over_polarisations_eV": 2.72, "polarisation_of_plasmon_and_onset": "across c", "lowest_plasmon_eV": 13.07, "interband_onset_eV": null, "reflectance_percent": {"450 nm": 44, "550 nm": 53, "633 nm": 53, "650 nm": 53}, "permittivity_at_633_nm": {"ε1": 3.5, "ε2": 24}, "dip_in_reflectance": {"wavelength_nm": 420, "reflectance_percent": 40}, "interband_ε2": {"0.5 eV": 37, "0.75 eV": 31, "1 eV": 25, "1.25 eV": 23, "1.5 eV": 21, "2 eV": 23, "3 eV": 12, "5 eV": 12}, "colour_CIELAB": {"L*": 77, "a*": -2, "b*": 9, "C*": 9}, "sunlight_absorbed_by_an_opaque_piece_percent": 46, "daylight_through_a_10_nm_film_percent": 23, "width_of_hyperbolic_range_eV": 0.0, "absorption_of_a_small_sphere_in_water_um2_per_um3": {"400 to 700 nm": 14, "700 to 1350 nm": 5.8}, "mean_interband_ε2_from_800_to_2500_nm": 26}, "ground_state": {"method": "r²SCAN", "program": "dft", "energy_above_hull_meV_per_atom": 17, "magnetic_order": "none"}, "notes_on_the_results": {"notes": ["The free electrons' plasma energy is 3.93 eV (4.4 across c and 2.7 along c). The plasmon is given for light polarised across c, where the crystal conducts best. That polarisation's ε₁ first rises through zero at 1.47 eV, but with an ε₂ of 16 that is too damped to count as a plasmon. The lowest zero that is sharp, or has little loss, is the plasmon at 13.07 eV.", "Up to 8 eV, the mean ε₂ of the transitions between bands has a local peak of 14 at 3.6 eV. For light polarised across c, the ε₂ of the transitions between bands is already over 1 at 0.3 eV, the lowest energy that is looked at, so no onset is given. A clear window, in which it stays under 1 just above the plasmon, is looked for only where the plasmon lies under 5 eV.", "At 633 nm, by axis, ε is 4.8 + 18i across c and 0.84 + 35i along c. Depending on the polarisation, it reflects 49% across c and 62% along c, a contrast of 13 points.", "The absorption of a small sphere of it in water has no strong, clear peak between 0.5 and 5 eV, but rises to 41 μm² per μm³ by 5 eV. The sphere's plasmon needs ε₁ near −3.5 and a small ε₂.", "From 1.99 eV to 2.91 eV, ε₁ is negative for one polarisation and positive for another, and that is the widest of several such stretches. But to count as hyperbolic it has to be larger in size than ε₂ in both, and no such range is 0.05 eV wide. Within that stretch it comes nearest at 2.67 eV, where ε is 3.7 + 12i across c and −4.2 + 14i along c."]}, "run_times": {"this_property": ["r²SCAN single point with independent-particle optics (5 atoms, 576 k-points, 107 bands, k·p interpolation between the k-points): 75 s on 4 vCPUs (AMD EPYC)."]}}